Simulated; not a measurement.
{"material": "A free film of monoclinic (P2₁/c) ZrO2 with (-111) faces, 5 layers of cations thick, at its crystal's own lattice, with 1 × (3 O replaced by 2 N) on each face of the cell", "series": ["A free film of monoclinic (P2₁/c) ZrO2 with (-111) faces, 5 layers of cations thick, at its crystal's own lattice, with both faces ended alike. What changes is the ending.", "A free film of a compound in the phase monoclinic (P2₁/c) with (-111) faces, 5 layers of cations thick, at its crystal's own lattice, with 1 × (3 O replaced by 2 N) on each face of the cell. What changes is the compound.", "A free film of ZrO2 with faces that come from the fluorite cube's {111}, 5 layers of cations thick, at its crystal's own lattice, with 1 × (3 O replaced by 2 N) on each face of the cell. What changes is the phase and its face."], "method": "Plane-wave PAW DFT in VASP 6.6.1, with static nuclei and a 600 eV cutoff, on a neutral periodic film of Zr20O34N4 with 14 Å of vacuum and a dipole correction. It was cut from the crystal's r²SCAN+rVV10 structure (indexed on a cell of 5.130, 5.234 and 5.291 Å at 90.0°, 99.1° and 90.0°), with a face of 6.760 × 7.328 Å at 63.6°. Energies are on a 1×2 k-mesh that is shifted off Γ. Levels are on a 2×2 one with Γ, which can miss a band's edge, and so are HSE06's energies, as differences from r²SCAN+rVV10's. One-shot HSE06 is HSE06's energy and levels on r²SCAN+rVV10's orbitals, without self-consistency. There is no vibrational energy, substrate or electrode. The learned potential PET-MAD, with an electrostatic term of ours, relaxed 619 arrangements of a face on 1 cut of the crystal, with the inside held, and then 48 whole films. It also relaxed 2 starts made from the forms that like films take at another thickness or strain, in a smaller cell or in a like compound. With steps from PET-MAD, r²SCAN+rVV10 relaxed 6 structures, and this is the lowest that keeps the phase. The others ended +0.02, +0.16, +0.72, +0.85 and +0.89 eV from it. No larger cell was searched, and no other phase unless this film or a like one fell into it. Every atom was free, with no symmetry. The other functionals' values are single points on that structure and on its crystal's. By our own marks, a film keeps its phase if at most a twentieth of its middle layers' bonds break, as few are new, and as vectors they lie within 0.42 Å of the crystal's on average. A bond that moves by over 1.2 Å counts as broken.", "known_errors": ["We have no measured energy for this sort of ending.", "The crystals' ionisation energies in HSE06, one-shot or self-consistent, against 9 from photoemission on oxides and GaN: 7% off on average (our mark is 10%), and 3 are too large in size; the changes between them are 71% off (mark 50%), and 24 of 27 go the right way. This missed our marks.", "A search with twice the effort, from another seed, found a lower form, by over 0.02 J/m², in 3 of 34 films with an ending or moved ions that keep their phase. The largest gain was 0.09 J/m², or 8% of their mean surface energy.", "The records give the forms so found, but a film with no such start may have missed as much.", "In PBEsol, Quantum ESPRESSO's energies for each area differ from VASP's by 1.1% on average, in 82 of our bare films.", "On average over the 319 of our bare ZrO2 films that had both, one-shot HSE06 differs from self-consistent HSE06 by 0.2% in the energy for each area, +0.05 eV (+0.6%) in the ionisation energy and +0.12 eV (+2.4%) in the gap."], "thickness_at_the_crystal's_density_nm": 1.58, "r²SCAN+rVV10_phase": "Of the 50 bonds that its middle has as cut, it has broken 0, and it has made 0 new. As vectors they lie 0.06 Å from the crystal's. The coordination there is 6.7. So it keeps its phase.", "energies": {"about": "The film's energy over that of its crystal and the gases, for the area of its two faces, so it's their mean. The cell takes up 4 NH3 and gives off 6 H2O, as free molecules at 0 K.", "surface_energy_J_per_m2": {"r²SCAN+rVV10": 3.325, "r²SCAN": 3.071, "PBEsol": 2.818, "LDA": 3.187, "one-shot HSE06": 2.826, "spread_as_percent_of_the_main_value": 15}, "the_compound's_usual_phase": "monoclinic (P2₁/c)", "the_film's_energy_over_that_phase's_crystal_and_the_gases_meV_per_cation": {"r²SCAN+rVV10": 921.0, "r²SCAN": 850.8, "PBEsol": 780.7, "LDA": 882.9, "one-shot HSE06": 782.9}, "coverage": "2.25 × (3 O replaced by 2 N) per nm²", "energy_of_the_change_from_the_bare_film_eV": {"for": "each (3 O replaced by 2 N)", "r²SCAN+rVV10": 5.436, "r²SCAN": 5.35, "PBEsol": 4.81, "LDA": 5.246, "one-shot HSE06": 4.939, "methods_agree_on_the_sign": "yes"}}, "r²SCAN+rVV10_stress": {"about": "The film's stress beyond its crystal's, as the mean of its two faces. It's positive where a face would shrink, and x is along the cell's first axis.", "surface_stress_N_per_m": {"xx": 1.33, "yy": 4.05, "xy": 0.03}}, "levels_eV": {"the_top's_vacuum_over_the_bottom's": {"r²SCAN+rVV10": 0.01, "r²SCAN": 0.01, "PBEsol": 0.0, "LDA": 0.0}, "about_the_edges": "Against the vacuum beside each face. The film's own edges are its last filled and first empty levels, wherever in the film they lie. The crystal's edges are those of the bulk, placed by the mean potential at the middle layers' cations, so they leave out surface states and confinement.", "the_film's_own_edges": {"r²SCAN+rVV10": {"top": {"ionisation_energy": 5.85, "electron_affinity": 2.06}, "bottom": {"ionisation_energy": 5.85, "electron_affinity": 2.06}, "gap": 3.79}, "one-shot HSE06": {"top": {"ionisation_energy": 6.48, "electron_affinity": 1.67}, "bottom": {"ionisation_energy": 6.47, "electron_affinity": 1.66}, "gap": 4.81}}, "the_crystal's_edges": {"r²SCAN+rVV10": {"top": {"ionisation_energy": 6.26, "electron_affinity": 2.12}, "bottom": {"ionisation_energy": 6.26, "electron_affinity": 2.11}, "gap": 4.15}, "one-shot HSE06": {"top": {"ionisation_energy": 7.0, "electron_affinity": 1.68}, "bottom": {"ionisation_energy": 6.99, "electron_affinity": 1.68}, "gap": 5.31}}, "change_in_the_crystal's_ionisation_energy_from_the_bare_film_as_the_faces'_mean": {"r²SCAN+rVV10": -0.9, "one-shot HSE06": -0.9, "methods_agree_on_the_sign": "yes"}}, "r²SCAN+rVV10_structure": {"about": "Coordinations are Hoppe's effective ones, with their weighted bond lengths. An anion's charge is Bader's, with its hydrogens'. A face's anions are those down to 1.2 Å under its outer layer of cations.", "space_group_within_0.05_A": "P-1", "its_cut_leaves_two_like_faces": true, "the_crystal": {"coordination": 6.7, "bond_A": 2.143, "bader_charge_e": 2.68, "anions": ["4 O on 3 cations at 2.10 Å, -1.31 e", "4 O on 4 cations at 2.21 Å, -1.36 e"]}, "layers_of_cations_from_the_top": {"coordination": [5.4, 6.8, 6.7, 6.8, 5.4], "bond_A": [2.131, 2.149, 2.141, 2.149, 2.131], "bader_charge_e": [2.53, 2.66, 2.67, 2.66, 2.53]}, "spacings_between_them_A": [3.094, 3.18, 3.18, 3.094], "their_changes_from_the_crystal's_percent": [-2.1, 0.6, 0.6, -2.1], "each_face's_anions_and_any_foreign_ones_inside": {"top": ["2 N on 4 cations at 2.14 Å, -1.67 e", "5 O on 3 cations at 2.18 Å, -1.35 e"], "bottom": ["2 N on 4 cations at 2.14 Å, -1.67 e", "5 O on 3 cations at 2.18 Å, -1.35 e"]}, "cell_A": [[6.76, 0.0, 0.0], [3.255, 6.566, 0.0], [0.0, 0.0, 28.5]], "fractional_positions": {"O": "0.1509 0.3412 0.7536; 0.6647 0.8846 0.7529; 0.3918 0.5158 0.7351; 0.1009 0.9066 0.7337; 0.7254 0.1708 0.6832; 0.0930 0.6185 0.6574; 0.4490 0.7170 0.6422; 0.0044 0.2415 0.6332; 0.6922 0.8880 0.6155; 0.4159 0.2677 0.6074; 0.0968 0.9131 0.5874; 0.6535 0.4376 0.5813; 0.0251 0.5459 0.5689; 0.3906 0.9753 0.5427; 0.7514 0.0923 0.5307; 0.3121 0.6136 0.5235; 0.9924 0.2607 0.5050; 0.7186 0.6383 0.4949; 0.3989 0.2854 0.4765; 0.9596 0.8067 0.4693; 0.3205 0.9237 0.4573; 0.6860 0.3529 0.4311; 0.0576 0.4613 0.4187; 0.6142 0.9859 0.4126; 0.2951 0.6313 0.3926; 0.0189 0.0110 0.3844; 0.7067 0.6575 0.3668; 0.2621 0.1820 0.3578; 0.6180 0.2805 0.3426; 0.9857 0.7282 0.3168; 0.6102 0.9924 0.2663; 0.3192 0.3833 0.2648; 0.0463 0.0145 0.2471; 0.5602 0.5579 0.2464", "Zr": "0.4899 0.1837 0.7299; 0.0303 0.6495 0.7265; 0.4765 0.7473 0.7165; 0.0114 0.2054 0.7076; 0.8107 0.5789 0.6255; 0.3352 0.0261 0.6134; 0.7677 0.1290 0.6088; 0.2961 0.5756 0.5986; 0.1129 0.9510 0.5121; 0.6392 0.3985 0.5023; 0.0718 0.5005 0.4977; 0.5982 0.9480 0.4879; 0.4149 0.3234 0.4014; 0.9434 0.7700 0.3912; 0.3758 0.8729 0.3866; 0.9004 0.3201 0.3745; 0.6996 0.6937 0.2924; 0.2346 0.1518 0.2835; 0.6807 0.2496 0.2735; 0.2211 0.7155 0.2701", "N": "0.7994 0.5403 0.7001; 0.3459 0.0604 0.6888; 0.3651 0.8387 0.3112; 0.9116 0.3588 0.2999"}}, "run_times": ["a crystal's r²SCAN+rVV10 relaxation in VASP, with steps from PET-MAD (12 atoms): 274 s on 16 vCPUs (AMD EPYC).", "a search of the faces with the learned potential PET-MAD, 5 runs (58 to 60 atoms): 151 to 372 s each on 16 vCPUs (AMD EPYC, Intel Xeon).", "a film's r²SCAN+rVV10 relaxation in VASP, with steps from PET-MAD, 7 runs (58 to 60 atoms): 535 to 928 s each on 16 vCPUs (AMD EPYC, Intel Xeon).", "relaxations with the learned potential PET-MAD, 3 runs (58 to 60 atoms): 29 to 57 s each on 8 vCPUs (AMD EPYC, Intel Xeon).", "a film's single points in VASP, in r²SCAN+rVV10, r²SCAN, PBEsol and the LDA, with Bader's charges by critic2, 2 runs (58 to 60 atoms): 1,135 to 1,380 s each on 16 vCPUs (AMD EPYC).", "a film's one-shot HSE06 single point in VASP, after one in r²SCAN+rVV10, 2 runs (58 to 60 atoms): 1,157 to 1,290 s each on 16 vCPUs (AMD EPYC).", "a crystal's single points in VASP, in r²SCAN+rVV10, r²SCAN, PBEsol and the LDA, with Bader's charges by critic2 (12 atoms): 253 s on 8 vCPUs (AMD EPYC).", "a crystal's one-shot HSE06 single point in VASP, after one in r²SCAN+rVV10, 2 runs (12 atoms): 197 to 276 s each on 8 vCPUs (AMD EPYC).", "a crystal's single points in VASP, in r²SCAN+rVV10, r²SCAN, PBEsol and the LDA, with Bader's charges by critic2 (12 atoms): 179 s on 16 vCPUs (AMD EPYC).", "a molecule's r²SCAN+rVV10 relaxation in VASP, and its single points in the other functionals, 2 runs (3 to 4 atoms): 344 to 457 s each on 16 vCPUs (AMD EPYC, Intel Xeon)."]}